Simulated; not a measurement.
{"material": "amorphous SiO₂/largely crystalline HfO₂ with an oxide layer of 50% Ga and 50% Ta", "family": "dipole layers between amorphous silica and largely crystalline hafnia", "design": {"dopant": "Ta", "codopant": "Ga", "share": 50}, "added_cations_1e14_per_cm2": {"Ga": 3.63, "Ta": 3.63}, "method": "Learned potentials made this structure. NEP89 quenched the two films, and PET-MAD relaxed them, and then, with every mass set to 25 u, melted the middle of the stack at 5000 K, held it at 3200 K for 4.5 ps, cooled it to 1400 K in 9 ps and then to 100 K, and relaxed it. r²SCAN at 500 eV (PAW, Γ point, dipole correction) then relaxed it for up to 12 steps, towards 0.12 eV/Å. Atoms tagged 0 stayed where the potentials put them, and those tagged 2 moved as one body. The undoped stacks' and crystalline oxides' values were calculated beforehand in the DFT code, with the same PAW files. A threshold shift is the vacuum step of a blank, which is the same stack with a layer of HfO₂, less this stack's.", "check_against_measurements": "This method missed its check: for six elements, differences between mean shifts were 0.32 V off, where 0.25 was allowed and predicting no change gives 0.44. That supports a large change's direction, and not its size. The other quantities are unchecked. No measured shift was compared for Ga.", "limits": "There is no silicon channel, gate metal or fixed charge, and the layer was put at the interface by hand. The potentials have no explicit long-range electrostatics. PET-MAD's energies favour large dipoles more than r²SCAN's do, so it probably exaggerates differences between layers. The slab's free faces can set its gap. The melt's height is fixed by an assumed volume for each oxide, which the added thickness mostly repeats.", "note": "This is one small glass. Its step scatters from glass to glass by 0.6 to 1.2 V, depending on the layer, so only the mean of many is a prediction. A state's shares are as the DFT code divides it among the atoms, and another division would give other shares.", "zero_of_the_shifts": "The blank only adds HfO₂ to HfO₂, which should shift nothing, yet its vacuum step lies 0.26 ± 0.05 V from that of the stack with no layer, for an unknown cause. So the zero of these shifts is unsure by about that much, and those from the blank were mostly more negative than the measured ones.", "threshold_shift_of_all_cells_V": {"mean": 0.022, "standard_error": 0.058, "cells": 127, "mean_from_the_stack_with_no_layer": 0.29}, "r2SCAN": {"vacuum_step_hafnia_less_silica_eV": -1.571, "slab_gap_eV": 4.212, "highest_filled_state_shares": {"O": 0.95, "Si": 0.01, "Hf": 0.02, "Ta": 0.0, "Ga": 0.01}, "lowest_empty_state_shares": {"O": 0.36, "Si": 0.01, "Hf": 0.02, "Ta": 0.59, "Ga": 0.02}, "threshold_shift_V": -0.131, "largest_force_left_eV_per_angstrom": 0.066, "dopants": {"Ga": {"effective_coordination_number": 4.16, "oxygen_bond_angstrom": 1.888, "share_of_its_oxygens_on_Si": 0.2, "share_of_its_oxygens_on_Hf": 0.73}, "Ta": {"effective_coordination_number": 5.21, "oxygen_bond_angstrom": 1.941, "share_of_its_oxygens_on_Si": 0.22, "share_of_its_oxygens_on_Hf": 0.5}}, "Si_O_Si_bridges": 43, "oxygens_on_one_Si": 10, "O_O_bonds": 0}, "structure_from_the_learned_potentials": {"cell_angstrom": [10.5, 10.5, 29.0], "elements": "O O O O O Si Si Si Si O Si Si O O O O O O O O Si Si O O Si Si O O O O Si O O Si Si O O Si O O Si Si Si Si O Si O O O O O O Si Si O O O Si O O O O O Si O O O O O Si O O Hf O Hf Hf Hf Hf O O O O O O O O O O O Hf O O O O O O O O O O O O O O Hf Hf Hf O O O O O Hf Hf Hf O O O O O Hf Hf Hf Hf Hf Hf O Hf O Hf Hf O O O O O Hf Hf O O Hf O O O O O O Ta O Ta O Ta O Ga Ga O Ta O Ga O O O O O O O O Ga", "tags": "011010011110010011100101011000111100001111111011100001110000000000111001221111211121211221222121121212211212212121211212122122221122111121222112111111111111111111111111", "positions_angstrom": [[1.5, 6.109, 8.62], [1.862, 4.639, 11.177], [1.43, 1.07, 12.027], [9.453, 1.032, 5.293], [9.619, 8.957, 12.462], [4.208, 8.184, 6.298], [9.647, 2.476, 6.088], [8.461, 9.044, 13.661], [0.233, 7.898, 11.862], [1.79, 8.43, 12.062], [8.138, 4.43, 9.517], [3.072, 6.487, 8.487], [7.533, 4.379, 7.99], [3.07, 6.238, 12.671], [8.498, 3.562, 5.675], [2.8, 2.696, 7.612], [2.429, 1.734, 9.934], [3.651, 2.388, 12.434], [4.342, 8.301, 13.475], [9.347, 2.106, 7.651], [7.524, 4.675, 6.403], [3.21, 5.544, 11.192], [7.769, 8.031, 7.732], [5.92, 3.898, 13.018], [6.704, 9.218, 7.762], [10.496, 6.584, 8.96], [6.963, 8.724, 13.1], [3.265, 4.152, 5.528], [8.193, 6.123, 6.019], [9.105, 8.671, 5.492], [2.937, 1.322, 11.425], [8.446, 2.543, 15.176], [9.136, 0.487, 9.785], [8.264, 1.458, 10.755], [9.963, 10.041, 5.805], [0.976, 9.902, 5.285], [5.645, 8.907, 6.577], [2.952, 1.328, 8.477], [3.985, 4.496, 15.139], [4.158, 0.197, 11.168], [5.849, 7.622, 13.565], [2.812, 7.778, 13.205], [0.107, 1.596, 12.818], [5.956, 4.986, 11.793], [9.481, 5.358, 9.37], [2.338, 2.895, 6.056], [0.405, 0.94, 14.273], [3.442, 6.675, 10.049], [7.109, 5.012, 10.641], [3.351, 7.867, 7.651], [0.69, 3.065, 5.924], [9.98, 10.101, 7.427], [4.397, 5.188, 6.166], [5.349, 0.182, 9.992], [5.944, 9.321, 9.265], [5.944, 6.45, 12.453], [5.934, 4.643, 5.963], [2.359, 10.478, 5.9], [3.961, 5.355, 7.735], [3.424, 9.337, 5.478], [2.252, 0.192, 7.532], [2.692, 1.472, 5.306], [4.458, 0.77, 8.741], [8.807, 7.499, 6.625], [10.143, 7.243, 7.488], [4.354, 6.725, 5.551], [10.494, 7.578, 10.272], [8.433, 2.957, 10.149], [6.669, 0.999, 10.655], [9.003, 0.622, 8.208], [7.481, 0.161, 7.779], [9.125, 1.318, 12.143], [3.988, 4.865, 23.286], [5.138, 3.114, 23.711], [3.097, 8.234, 19.593], [3.082, 1.339, 19.612], [3.088, 4.724, 19.594], [7.91, 6.678, 16.154], [10.388, 3.124, 23.715], [7.126, 7.864, 17.781], [4.146, 6.511, 19.833], [4.56, 1.531, 18.02], [2.696, 3.122, 23.662], [1.172, 4.886, 14.612], [5.459, 4.866, 21.897], [1.581, 3.076, 20.066], [1.579, 10.265, 20.075], [5.458, 8.367, 21.894], [10.385, 10.123, 23.71], [4.582, 10.073, 17.281], [7.943, 10.121, 23.66], [7.985, 8.371, 21.703], [5.459, 1.369, 21.892], [4.742, 4.687, 18.147], [2.694, 10.119, 23.657], [9.845, 1.111, 18.64], [10.043, 4.837, 18.199], [2.738, 1.374, 21.702], [1.797, 1.284, 17.969], [2.736, 8.373, 21.698], [9.177, 5.324, 15.256], [5.135, 10.118, 23.707], [5.133, 6.616, 23.709], [8.936, 7.861, 14.654], [7.955, 8.304, 19.568], [1.324, 10.124, 22.184], [0.378, 3.004, 18.421], [7.987, 4.87, 21.705], [10.384, 6.62, 23.711], [6.272, 7.036, 15.036], [7.942, 6.624, 23.66], [9.271, 6.656, 19.76], [6.577, 3.118, 22.185], [8.044, 1.485, 19.469], [1.327, 3.124, 22.186], [6.231, 10.14, 16.316], [4.382, 8.077, 17.852], [7.988, 1.373, 21.704], [7.143, 10.162, 19.965], [7.945, 3.121, 23.662], [8.329, 4.901, 19.474], [3.986, 8.367, 23.283], [9.236, 8.371, 23.288], [0.341, 6.733, 18.375], [6.573, 6.618, 22.186], [9.24, 4.87, 23.289], [2.692, 6.623, 23.653], [3.991, 1.367, 23.286], [1.646, 6.473, 19.986], [0.295, 6.805, 15.116], [6.575, 10.119, 22.185], [0.208, 8.373, 21.898], [0.412, 10.161, 16.492], [1.498, 6.224, 16.717], [9.718, 7.368, 16.855], [9.28, 3.141, 19.799], [9.24, 1.373, 23.289], [5.599, 6.513, 18.362], [0.21, 1.376, 21.898], [2.737, 4.868, 21.7], [1.322, 6.622, 22.182], [8.259, 10.425, 14.517], [3.077, 10.387, 16.073], [0.208, 4.872, 21.896], [9.682, 9.029, 18.997], [1.917, 7.799, 14.532], [6.749, 6.579, 20.048], [0.556, 10.095, 18.34], [0.478, 2.745, 16.312], [4.487, 3.038, 14.057], [10.495, 3.238, 13.125], [1.6, 1.1, 15.767], [7.311, 5.325, 17.704], [2.404, 4.698, 16.099], [0.965, 4.828, 12.73], [2.208, 4.062, 17.863], [7.309, 1.159, 15.671], [4.044, 10.036, 19.423], [9.896, 3.639, 15.016], [5.714, 1.919, 14.927], [7.371, 1.708, 17.572], [4.547, 4.66, 11.059], [1.649, 8.438, 18.235], [2.85, 2.235, 14.914], [0.096, 6.514, 12.792], [6.797, 3.163, 19.855], [4.124, 3.048, 20.052], [5.415, 3.027, 18.61]]}, "structure_after_r2SCAN": {"cell_angstrom": [10.5, 10.5, 29.0], "elements": "O O O O O Si Si Si Si O Si Si O O O O O O O O Si Si O O Si Si O O O O Si O O Si Si O O Si O O Si Si Si Si O Si O O O O O O Si Si O O O Si O O O O O Si O O O O O Si O O Hf O Hf Hf Hf Hf O O O O O O O O O O O Hf O O O O O O O O O O O O O O Hf Hf Hf O O O O O Hf Hf Hf O O O O O Hf Hf Hf Hf Hf Hf O Hf O Hf Hf O O O O O Hf Hf O O Hf O O O O O O Ta O Ta O Ta O Ga Ga O Ta O Ga O O O O O O O O Ga", "tags": "011010011110010011100101011000111100001111111011100001110000000000111001221111211121211221222121121212211212212121211212122122221122111121222112111111111111111111111111", "positions_angstrom": [[1.5, 6.109, 8.62], [1.883, 4.519, 11.031], [1.36, 0.816, 11.867], [9.453, 1.032, 5.293], [9.672, 8.807, 12.42], [4.208, 8.184, 6.298], [9.647, 2.476, 6.088], [8.49, 8.812, 13.58], [0.271, 7.748, 11.811], [1.83, 8.261, 12.008], [8.171, 4.357, 9.492], [3.072, 6.487, 8.487], [7.533, 4.379, 7.99], [3.11, 6.053, 12.602], [8.498, 3.562, 5.675], [2.8, 2.696, 7.612], [2.408, 1.72, 9.916], [3.51, 2.272, 12.394], [4.368, 8.141, 13.404], [9.347, 2.106, 7.651], [7.524, 4.675, 6.403], [3.236, 5.407, 11.106], [7.769, 8.031, 7.732], [5.915, 3.698, 12.89], [6.704, 9.218, 7.762], [10.488, 6.537, 8.932], [6.996, 8.516, 12.996], [3.265, 4.152, 5.528], [8.193, 6.123, 6.019], [9.105, 8.671, 5.492], [2.874, 1.179, 11.367], [8.403, 2.302, 15.058], [9.119, 0.429, 9.775], [8.22, 1.38, 10.735], [9.963, 10.041, 5.805], [0.976, 9.902, 5.285], [5.645, 8.907, 6.577], [2.952, 1.328, 8.477], [4.076, 4.315, 15.011], [4.113, 0.088, 11.129], [5.861, 7.438, 13.464], [2.848, 7.589, 13.137], [0.075, 1.365, 12.694], [5.948, 4.822, 11.698], [9.519, 5.274, 9.34], [2.338, 2.895, 6.056], [0.428, 0.7, 14.122], [3.479, 6.612, 10.041], [7.141, 4.923, 10.607], [3.351, 7.867, 7.651], [0.69, 3.065, 5.924], [9.98, 10.101, 7.427], [4.397, 5.188, 6.166], [5.321, 0.131, 9.974], [5.929, 9.286, 9.248], [5.897, 6.28, 12.349], [5.934, 4.643, 5.963], [2.359, 10.478, 5.9], [3.961, 5.355, 7.735], [3.424, 9.337, 5.478], [2.252, 0.192, 7.532], [2.692, 1.472, 5.306], [4.458, 0.77, 8.741], [8.807, 7.499, 6.625], [10.143, 7.243, 7.488], [4.354, 6.725, 5.551], [10.468, 7.526, 10.229], [8.436, 2.874, 10.124], [6.625, 0.95, 10.643], [9.003, 0.622, 8.208], [7.481, 0.161, 7.779], [9.045, 1.153, 12.125], [4.06, 4.438, 23.04], [5.21, 2.687, 23.465], [3.156, 7.781, 19.33], [3.129, 0.94, 19.365], [3.207, 4.26, 19.359], [7.957, 6.361, 15.951], [10.459, 2.697, 23.469], [7.152, 7.482, 17.57], [4.217, 6.068, 19.573], [4.528, 1.1, 17.763], [2.767, 2.695, 23.415], [1.248, 4.629, 14.42], [5.53, 4.439, 21.651], [1.661, 2.643, 19.827], [1.589, 9.907, 19.824], [5.529, 7.94, 21.648], [10.456, 9.696, 23.464], [4.578, 9.658, 17.034], [8.014, 9.694, 23.414], [8.056, 7.944, 21.457], [5.53, 0.942, 21.646], [4.861, 4.217, 17.922], [2.765, 9.692, 23.411], [9.801, 0.706, 18.328], [10.098, 4.458, 18.018], [2.809, 0.947, 21.456], [1.803, 0.913, 17.723], [2.807, 7.946, 21.452], [9.225, 5.032, 15.024], [5.207, 9.691, 23.461], [5.204, 6.189, 23.463], [8.96, 7.59, 14.521], [8.002, 7.892, 19.339], [1.395, 9.697, 21.938], [0.41, 2.624, 18.212], [8.058, 4.443, 21.459], [10.455, 6.193, 23.465], [6.283, 6.806, 14.907], [8.013, 6.197, 23.414], [9.311, 6.252, 19.571], [6.648, 2.691, 21.939], [8.092, 1.1, 19.292], [1.398, 2.697, 21.94], [6.29, 9.855, 16.204], [4.416, 7.648, 17.6], [8.059, 0.946, 21.458], [7.204, 9.757, 19.73], [8.017, 2.694, 23.416], [8.376, 4.499, 19.248], [4.057, 7.94, 23.037], [9.308, 7.944, 23.042], [0.377, 6.367, 18.202], [6.644, 6.191, 21.94], [9.311, 4.443, 23.043], [2.763, 6.196, 23.407], [4.063, 0.94, 23.04], [1.722, 6.083, 19.755], [0.358, 6.517, 14.974], [6.646, 9.692, 21.939], [0.279, 7.946, 21.652], [0.481, 9.79, 16.257], [1.527, 5.844, 16.557], [9.754, 7.014, 16.686], [9.344, 2.729, 19.592], [9.311, 0.946, 23.043], [5.648, 6.076, 18.099], [0.281, 0.95, 21.652], [2.808, 4.441, 21.454], [1.393, 6.195, 21.936], [8.291, 10.182, 14.444], [3.128, 10.079, 15.764], [0.279, 4.445, 21.65], [9.748, 8.594, 18.794], [1.95, 7.587, 14.46], [6.798, 6.152, 19.798], [0.577, 9.705, 18.106], [0.443, 2.425, 16.131], [4.498, 2.846, 13.945], [10.506, 3.009, 12.975], [1.649, 0.789, 15.601], [7.387, 4.945, 17.463], [2.434, 4.323, 15.902], [0.976, 4.605, 12.576], [2.275, 3.661, 17.651], [7.272, 0.912, 15.523], [4.056, 9.608, 19.162], [9.893, 3.341, 14.858], [5.698, 1.62, 14.729], [7.209, 1.558, 17.447], [4.556, 4.5, 10.927], [1.696, 8.064, 17.997], [2.862, 2.105, 14.922], [0.141, 6.322, 12.672], [6.853, 2.765, 19.692], [4.23, 2.596, 19.798], [5.569, 2.534, 18.297]]}, "run_times": ["melt and quench of 2 cells with the learned potential PET-MAD, 64 runs (168 atoms): 1,980 to 5,431 s each on 4 vCPUs (AMD EPYC, Intel Xeon).", "r²SCAN relaxation, 128 runs (168 atoms): 87 to 1,129 s each on 16 vCPUs (AMD EPYC, Intel Xeon).", "HSE06 single point, 4 runs (168 atoms): 411 to 964 s each on 16 vCPUs (AMD EPYC, Intel Xeon)."]}